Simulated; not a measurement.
{"subject": "Segregation of Al to the coincidence interface of Ru(0001) with Al-terminated α-Al2O3(0001)", "series": ["Guests at the coincidence interface of Ru(0001) with Al-terminated α-Al2O3(0001), in which the guest changes", "Al at the interfaces of Ru (hcp), in which the other material or the faces that meet changes"], "method": "Plane-wave PAW r²SCAN, at a cutoff of 540 eV, with no spin–orbit coupling, zero-point energy or entropy. The periodic cell has 164 sites and one guest for every 0.76 nm² of the interface, 9.4 Å from its images. Its size is fixed, and its second interface, whose atoms are held, is 14.9 Å away across the Ru. The learned potential PET-MAD proposed forms at the interface from 19 starts. r²SCAN relaxed 5 of those forms, mostly the likeliest to be lowest. The perfect crystal, in a cell of 96 sites, was searched likewise. The starts had the guest both on sites and in holes, and an atom that it replaces goes to the perfect crystal. A guest beside a vacancy wasn't tried, and a large one may lie lower there. Nor was it tried on the sites of the Al2O3 or inside that, where it may lie lower. Relaxations ran to 0.015 eV/Å, looser than the program's default, on 6 k-points with a Gaussian smearing of 0.25 eV. Each energy is a single point on 31 k-points, at a smearing of 0.15 eV, with a search for lower electronic states, extrapolated to no smearing. In those the program solves a few k-points and interpolates to the rest, which isn't its default, and the search's trials take a coarser mesh. The other cells' meshes are about as dense. The other methods are such single points on r²SCAN's lowest structures, scaled to their own volume of Ru: PBEsol (510 eV, lengths × 0.9954) and RPBE (510 eV, lengths × 1.0116). Neighbours are an element's atoms up to 1.25 times as far as its nearest. A Bader charge is left out where the program warned that the basins are ill-defined. A segregation energy is a form's energy less that of the guest's lowest form in the perfect crystal, so a negative one means that the interface binds it. Whether the guest would dissolve or precipitate isn't tested.", "known_errors": "In our tests on 6 cases at interfaces, twice the area moved the lowest segregation energy by 0.04 eV on average (8% of the mean size, and at most 0.11 eV), and the change in the work of separation by 0.07 eV on average (8% of the mean size, and at most 0.18 eV). Harder searches on other potentials found a form over 0.05 eV lower, in the bulk or at the interface, in none of 20 random cases, and on the faces in 4 of 20. None of those tests had a compound wire or SiO2. ", "lab_check": "Too few measurements could be compared to pass or fail our segregation energies at interfaces. Against the only one, a loosely measured enthalpy at Al's interface with Al₂O₃, r²SCAN bound the guest too weakly, by 57% of the measured size.", "clean_interface": {"method": "r²SCAN", "surface_cells_of_wire_and_partner": [3, 1], "angle_between_their_shortest_lattice_vectors_deg": 30.0, "wire_strain_percent": 0, "partner_principal_strains_percent": [-1.6, -1.6], "wire_thickness_A": 14.9, "partner_thickness_A": 9.7, "wire_atoms_in_a_full_layer": 12, "wire_atoms_added_at_the_interface": 0, "wires_outer_layers": [{"atoms": 12, "spacing_from_the_partners_first_layer_A": 1.98}], "pairs_across_the_interface": {"Ru-Al": {"shortest_A": 2.57, "within_3.2_A": {"pairs_per_nm2": 15.8, "mean_A": 2.57}}, "Ru-O": {"shortest_A": 2.3, "within_2.54_A": {"pairs_per_nm2": 15.8, "mean_A": 2.3}}}, "work_of_separation_J_m2": 1.55, "work_of_parting_one_layer_within_the_wire_J_m2": 6.49, "found_by": "learned potentials' searches over translations and the number of the wire's atoms, with the lowest forms relaxed in r²SCAN. The orientation and termination were chosen, and the interface was kept sharp.", "works_between_the_materials": "They're of this form in a slab with the oxide's far face bare, since a second interface raises them."}, "in_the_perfect_crystal": [{"form": "in place of Ru", "r²SCAN": {"site_without_the_guest": {"neighbours": "12 Ru at a mean 2.67 Å", "Voronoi_volume_A3": 13.5}, "guest_to_neighbours_A": {"Ru": [2.67, 2.67, 2.67, 2.67, 2.67, 2.67, 2.72, 2.72, 2.72, 2.72, 2.72, 2.72]}, "guest_Voronoi_volume_A3": 13.8, "largest_move_of_the_host_A": 0.03, "guest_Bader_charge_e": 2.05}}], "cohesion": {"method": "The cell is parted between its two materials by 13 Å of vacuum, with a dipole correction, and relaxed. The change in the work of separation is the guest's energy on the faces less that in its lowest form at the interface (Rice and Wang's measure), so a positive one strengthens it and a negative one embrittles it. This is ideal brittle parting, with no plasticity, and it matters only as far as the guest gathers there. r²SCAN relaxed 2 of the potential's forms on the faces. The two materials stay joined at the cell's second interface.", "lab_check": "This sort missed its lab check, of the sign of a guest's effect on adhesion. With the guest in the lowest form that counted on either face, r²SCAN (in some cases r²SCAN+rVV10) had the right sign in 12 of 13 cases where it lowers a measured adhesion, and in 6 of 11 where it raises one (3 of 11 before we found values on oxides' faces unsound, and stopped counting them). With the guest kept on the wire's face those were 9 of 13 and 9 of 11. Most of the measurements are loose, and a bare face can be far more reactive than a real one.", "with_the_guest_on_the_face_of_the_wire": {"form": "in place of Ru, 0.1 Å beyond the outermost plane of the face of Ru", "r²SCAN": {"site_without_the_guest": {"neighbours": "9 Ru at a mean 2.66 Å"}, "guest_to_neighbours_A": {"Ru": [2.73, 2.73, 2.73, 2.73, 2.73, 2.74, 2.74, 2.74, 2.74]}, "largest_move_of_the_host_A": 0.04, "guest_Bader_charge_e": 1.49, "change_in_work_function_eV": -0.03, "segregation_energy_eV": -1.08}, "at_this_coverage": {"r²SCAN": {"J_m2": -0.09, "percent_of_the_clean_work": -5.6}}}, "with_the_guest_on_the_face_of_the_other_material": "No value is given. In this cell a guest there can trade electrons with the wire, through the second interface, which it couldn't once they were parted. "}, "structure": {"about": "The lowest form at the interface, relaxed in r²SCAN, in Å, from the guest outwards. The interface is normal to z.", "cell": [[8.113, 4.684, 0.0], [-8.113, 4.684, 0.0], [0.0, 0.0, 24.559]], "atoms": "Al 0.00 0.00 0.00; O -0.03 0.00 2.05; Al -1.51 0.88 1.93; Ru 1.22 -2.32 -0.20; Ru 2.64 0.11 -0.20; Ru -1.42 -2.22 -0.20; Ru 1.22 2.36 -0.20; Ru -0.08 -1.49 -2.29; Ru 1.26 0.82 -2.29; Ru -1.42 0.82 -2.27; Ru -1.42 2.43 -0.18; Ru -2.82 0.03 -0.18; O 1.13 -2.30 2.12; O -1.41 -2.16 2.12; O 1.13 2.37 2.11; O 2.64 0.18 2.12; Al 1.25 0.85 3.09; Al 2.61 -1.50 1.78; O -1.42 2.57 2.12; O -2.96 0.01 2.12; Al -0.10 -1.51 3.36; Ru 2.62 -1.51 -2.23; Ru -2.78 -1.50 -2.24; Ru -0.08 3.16 -2.24; Ru -0.09 0.05 -4.38; Al -2.81 -1.51 3.10; Al -1.45 -3.84 1.78; O 1.26 -0.62 4.26; O -0.04 1.56 4.24; O -1.53 -0.74 4.24; Al -0.09 3.20 3.36; Ru 1.27 -3.86 -2.25; Ru 3.98 0.84 -2.25; Ru 4.03 -2.33 -0.20; Ru -4.08 -2.32 -0.19; Ru -4.14 0.83 -2.25; Al 1.25 -3.84 3.10; Ru 1.28 -2.29 -4.39; Ru 2.63 0.05 -4.39; O 4.05 2.31 2.12; O 0.00 4.66 2.11; O -4.06 2.31 2.12; Ru -1.44 -2.30 -4.39; Ru 1.27 2.40 -4.39; Ru -2.79 0.05 -4.39; Ru -1.44 2.40 -4.39; O 2.51 1.58 4.27; Al 3.95 0.84 3.36; Ru 5.26 0.03 -0.20; O -0.02 -3.12 4.27; O -2.78 1.71 4.25; Al -4.17 0.84 3.37; Al -1.45 0.84 5.23; Ru -5.49 0.12 -0.20; O 5.18 0.04 2.13; O 2.52 -3.10 4.28; O -5.48 0.19 2.12; O -2.79 -2.96 4.28; Al 1.26 0.84 5.71; O 4.04 -0.78 4.28; O -4.08 -0.78 4.28; Al -5.50 -1.49 1.78; Ru 5.33 -1.51 -2.24; Al 2.60 -1.50 5.22; Ru -5.48 -1.51 -2.23; Al 5.30 -1.48 3.11; Ru 3.97 -2.29 -4.37; Ru -0.09 -4.63 -4.37; Ru -4.14 -2.29 -4.37; O -0.20 0.10 6.47; Al -2.81 -1.50 5.72; Al -1.45 -3.84 5.23; Ru -0.09 -1.51 -6.51; Ru 1.27 0.84 -6.52; Ru -1.44 0.84 -6.52; Ru 5.33 0.05 -4.38; O 1.34 -2.21 6.47; O 2.63 -0.05 6.47; Al 1.26 -3.84 5.72; O -1.43 2.29 6.47; O -2.71 0.13 6.47; Ru -5.49 0.05 -4.38; O -1.43 -2.39 6.47; O 1.33 2.47 6.47; Ru 6.68 0.83 -2.23; Ru 2.62 -1.51 -6.51; Ru -0.09 3.18 -6.50; Ru -2.79 -1.51 -6.51; Ru 3.97 0.83 -6.52; Ru 1.27 -3.85 -6.52; Al -0.09 -1.50 7.55; Ru -1.44 -3.85 -6.52; Al -5.51 -1.50 5.23; Ru -4.14 0.83 -6.52; O 3.86 -2.25 6.47; O 6.57 -0.76 4.28; O 3.85 2.44 6.48; Al 5.31 -1.49 5.72; Al -1.45 0.84 7.81; Ru 8.09 0.01 -0.19; O -6.85 -0.62 4.28; Al -0.09 3.18 7.55; Al 2.61 -1.50 7.80; O 5.40 0.14 6.48; O -5.48 -0.05 6.48; Ru 5.32 -1.51 -6.52; Al 3.96 0.84 7.55; Ru -0.09 0.05 -8.64; Al -4.15 0.84 7.55; Ru -5.49 -1.51 -6.52; O 1.22 -0.78 8.65; O -1.38 -0.73 8.65; O -0.12 1.68 8.65; Al -1.45 -3.84 7.81; Ru 1.26 -2.28 -8.66; Ru 2.61 0.05 -8.66; Ru -1.44 -2.29 -8.66; Ru 1.26 2.40 -8.66; Ru -2.79 0.05 -8.66; Ru -1.44 2.40 -8.66; O -0.12 -3.00 8.65; O 2.68 1.61 8.65; O -2.84 1.56 8.65; Al 1.26 0.84 9.26; O 3.93 -0.66 8.65; O 2.68 -3.07 8.65; O 1.22 3.91 8.65; O -4.18 -0.66 8.65; Al -5.50 -1.50 7.81; Al -2.80 -1.50 9.26; Ru 3.96 -2.29 -8.66; Ru -0.09 -4.63 -8.66; Ru -4.15 -2.29 -8.66; Al 1.26 -3.84 9.26; Ru 5.32 0.06 -8.66; O 7.91 0.10 6.48; O 5.28 1.56 8.65; Ru -5.50 0.05 -8.66; Al 5.31 -1.50 9.26; Ru -0.09 -1.50 -10.78; Ru -1.44 0.84 -10.78; Ru 1.26 0.84 -10.82; O 6.73 -0.73 8.65; Ru 2.61 -1.50 -10.78; Ru -0.09 3.18 -10.77; Ru -2.80 -1.50 -10.81; Ru 3.97 0.84 -10.77; Ru -1.44 -3.85 -10.78; Ru 1.26 -3.85 -10.81; Ru -4.15 0.84 -10.78; Ru -0.10 0.05 11.72; Ru 1.26 -2.28 11.72; Ru 2.62 0.06 11.72; Ru -1.44 -2.29 11.72; Ru 1.26 2.41 11.72; Ru -1.44 2.40 11.72; Ru -2.80 0.07 11.72; Ru 5.32 -1.50 -10.81; Ru -5.50 -1.50 -10.78; Ru 3.96 -2.29 11.72; Ru 3.96 2.40 11.72; Ru 5.31 0.07 11.72; Ru -5.49 0.06 11.72; Ru 8.01 0.05 11.72"}, "run_times": ["relaxations with the learned potential PET-MAD, which propose the guest's sites, 3 runs (96 to 164 atoms): 134 to 296 s each on 16 vCPUs (AMD EPYC).", "r²SCAN relaxation, 11 runs (96 to 165 atoms): 108 to 943 s each on 8 vCPUs (AMD EPYC, Intel Xeon).", "r²SCAN single point, with a search for lower electronic states, in the DFT code, 3 runs (96 to 164 atoms): 428 to 854 s each on 16 vCPUs (AMD EPYC, Intel Xeon).", "PBEsol stresses of the perfect crystal, for its lattice, in the DFT code (2 atoms): 13 s on 16 vCPUs (AMD EPYC).", "PBEsol single point, with a search for lower electronic states, in the DFT code, 2 runs (96 atoms): 361 to 561 s each on 8 vCPUs (AMD EPYC, Intel Xeon).", "RPBE stresses of the perfect crystal, for its lattice, in the DFT code (2 atoms): 13 s on 16 vCPUs (AMD EPYC).", "RPBE single point, with a search for lower electronic states, in the DFT code, 2 runs (96 atoms): 391 to 1,672 s each on 8 vCPUs (AMD EPYC, Intel Xeon).", "r²SCAN single point, with a search for lower electronic states, in the DFT code, 6 runs (164 to 165 atoms): 54 to 74 s each on one H100.", "PBEsol single point, with a search for lower electronic states, in the DFT code, 2 runs (164 atoms): 29 to 46 s each on one H100.", "PBEsol single point, with a search for lower electronic states, in the DFT code, 2 runs (164 atoms): 27 to 37 s each on one H200.", "RPBE single point, with a search for lower electronic states, in the DFT code, 2 runs (164 atoms): 34 to 42 s each on one H100.", "RPBE single point, with a search for lower electronic states, in the DFT code, 2 runs (164 atoms): 28 to 42 s each on one H200.", "r²SCAN relaxation (164 atoms): 19 s on one H200.", "r²SCAN relaxation, 3 runs (164 atoms): 16 to 21 s each on one H100.", "r²SCAN single point, with a search for lower electronic states, in the DFT code (164 atoms): 70 s on one H200.", "r²SCAN single point, with a search for lower electronic states, in the DFT code, in which at least one calculation stopped for want of memory: 124 s on 16 vCPUs (AMD EPYC)."]}